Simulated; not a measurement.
{"formula": "TiV2W", "space_group": "Fm-3m", "property": "plasma frequency and Fermi velocity", "method": {"name": "r²SCAN", "program": "The DFT code and BoltzTraP2 26.3.1", "known_error": "In our tests on 28 metals, its plasma frequencies missed the measured ones by 13% in the median and were mostly too high, most of all in the magnets Fe and FeSn, at 1.7 and 2.6 times the measured."}, "notes": ["BoltzTraP2 interpolated the bands from 120 irreducible k-points. The sums over the Fermi surface are at 300 K, without spin–orbit coupling. The plasma frequency is Drude's, unscreened. All electrons are taken to have one mean free path λ, which isn't calculated. Correlations that make electrons heavier are left out.", "These are the figures of the magnetic order that is given, and can change much with that order.", "The remaining notes are on the crystal's structure and ground state.", "r²SCAN can give a metal moments that are too large, or that the real one lacks, and can choose the wrong order."], "values": {"plasma_frequency_eV": 5.63, "rms_fermi_velocity_1e5_m_per_s": 4.49, "resistivity_times_mean_free_path_1e-16_ohm_m2": 7.86, "spin_polarisation_of_current_percent": 14}, "structure": {"cell": {"a": 6.214}, "sites": [["Ti", "4a", 0, 0, 0], ["V", "8c", 0.25, 0.25, 0.25], ["W", "4b", 0.5, 0.5, 0.5]], "relaxed_in": "r²SCAN", "starting_structure": "a calculated one from the Alexandria database"}, "ground_state": {"method": "r²SCAN", "program": "dft", "energy_above_hull_meV_per_atom": 24, "magnetic_order": "ferromagnetic"}, "notes_on_the_results": {"notes": ["The mean plasma frequency is 4.24 eV for the majority spin and 3.69 eV for the minority spin, which add in squares. In these sums the two spins have 0.26 and 0.64 states per eV and atom, with root-mean-square velocities of 6.29 and 3.50 × 10⁵ m/s. With one relaxation time, the current's spin polarisation is 14%, in favour of the majority spin."]}, "run_times": {"this_property": ["r²SCAN single point with band energies, 2 runs (4 atoms, 16×16×16 k-mesh, spin-polarised): 16 s (bands at 120 k-points) and 18 s (bands at 56 k-points) on 4 vCPUs (AMD EPYC).", "r²SCAN single point with band energies (4 atoms, 16×16×16 k-mesh, bands at 320 k-points, spin-polarised): 10 s on 16 vCPUs (AMD EPYC).", "BoltzTraP2, band interpolation and Boltzmann transport, 2 runs (4 atoms): 15 s (11 bands, 56 irreducible k-points) and 16 s (12 bands, 120 irreducible k-points) on 4 vCPUs (AMD EPYC).", "Together these used 7.0 vCPU-minutes."]}}